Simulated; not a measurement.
{"formula": "NaCrBr4", "space_group": "C2/m", "property": "refractive index and optical absorption", "method": {"name": "r²SCAN+U+rVV10 by independent particles, moved to HSE06's gap, without excitons, local fields, phonons or spin–orbit coupling", "program": "dft", "known_error": "We have no test on magnets, and in our tests on 54 other crystals with direct gaps over 1.2 eV, it missed the refractive index measured below the gap by 3% on average."}, "notes": ["In a magnet one shift for all transitions is crude, and those within an ion's own shell, which colour many such crystals, are missing. Local fields would lower the index and the absorption most for light polarised perpendicular to its layers. In our tests on four layered semiconductors, that index less the one within the layers was 0.2 to 0.6 too high, so a large birefringence may be half the real one, and a small one many times too small or of the wrong sign.", "The onsets share the error of HSE06's gap. In our tests on 44 magnetic insulators of 3d metals, HSE06 missed the measured gap, mostly an edge of absorption, by 0.7 eV on average, and was usually too wide.", "Coordinates of k are in the reciprocal axes of the conventional cell.", "The remaining notes are on the crystal's structure and ground state.", "In our tests on five chlorides and bromides, the gap in r²SCAN with a U was up to 1.5 eV too narrow.", "r²SCAN+U+rVV10 can choose the wrong magnetic order, or give one to a crystal that really has none."], "caution": "The crystal's structure or ground state is in some doubt; see the notes after the results.", "values": {"refractive_index_at_long_wavelengths": 2.01, "electronic_permittivity": 4.04, "refractive_index_at_589_nm": 2.12, "refractive_index_at_589_nm_by_polarisation": {"at 36° from a": 2.07, "along b": 2.15, "at 49° from c": 2.15}, "birefringence_at_long_wavelengths": 0.079, "birefringence_at_589_nm": 0.088, "abbe_number": null, "onset_of_direct_absorption_at_1_per_μm_eV": 2.87, "onset_above_band_gap_eV": 0.6, "onset_of_direct_absorption_at_10_per_μm_eV": 3.07, "direct_absorption_at_589_nm_per_μm": 0, "efficiency_of_an_ideal_solar_cell_0.5_μm_thick_by_direct_absorption_percent": 5.7}, "structure": {"cell": {"a": 12.257, "b": 3.772, "c": 7.124, "beta": 102.45}, "sites": [["Na", "2a", 0, 0, 0], ["Cr", "2d", 0, 0.5, 0.5], ["Br", "4i", 0.1186, 0, 0.4048], ["Br", "4i", 0.3754, 0, 0.1724]], "relaxed_in": "r²SCAN+U+rVV10 (U = 1 eV on Cr)", "starting_structure": "a calculated one from the Alexandria database"}, "ground_state": {"method": "r²SCAN+U+rVV10", "program": "dft", "energy_above_hull_meV_per_atom": 54, "magnetic_order": "ferromagnetic", "kind_of_order_is_decided_in_this_method": false}, "notes_on_the_results": {"notes": ["Every transition is moved up by 1.02 eV, which makes the least direct gap 2.66 eV, as in HSE06. The band gap in HSE06 is 2.27 eV, and without phonons nothing is absorbed between the two.", "The transition across r²SCAN+U+rVV10's least direct gap, at the zone-boundary point k = (0, 0, 0.5), is forbidden or nearly so: its Kane energy 2|p|²/m is under 0.01 eV. The first transition at that point whose mean Kane energy is 1 eV or more lies 2.03 eV higher.", "Some polarisation reaches 1 per μm at 2.78 eV, and at 3.05 eV all of them do, a spread of 0.27 eV. The first polarisation lies at 14° from a and the last at 33° from c, 83° apart.", "Up to 10 eV, the mean ε₂, smoothed by 0.1 eV, has peaks of 2.5 at 3.6 eV, 3.8 at 4.9 eV and 3.6 at 6.1 eV.", "The mean index rises by 0.1229 from 656 to 486 nm, for an Abbe number of 9.1, which doesn't count, since the crystal absorbs at or near those wavelengths.", "Sunlight (AM1.5G) offers 9.4 mA/cm² above the band gap of 2.27 eV, of which a film 500 nm thick on a mirror, with no reflection at its front, absorbs 3.2 by direct transitions. With only the radiative loss of a perfect absorber with that gap, a film's efficiency would be 5.7%. With so indirect a gap a real film also absorbs with a phonon's help, as silicon does, and could be far more efficient.", "The remaining notes are on the crystal's structure and ground state.", "The magnetic order is undecided, since the lowest states are too close to rank with confidence.", "The gap depends on the order: in r²SCAN+U+rVV10 and on the same k-points, another state, with opposed spins and no net moment, has a gap that is 0.06 eV wider."]}, "run_times": {"this_property": ["HSE06 single point with band energies (6 atoms, 48 k-points, bands at 2 k-points, spin-polarised): 25 s on 16 vCPUs (Intel Xeon).", "r²SCAN+U+rVV10 single point with independent-particle optics (6 atoms, 240 k-points, 120-point k-mesh for the optics, 62 bands, k·p interpolation between the k-points, spin-polarised): 21 s on 16 vCPUs (Intel Xeon).", "r²SCAN+U+rVV10 single point with independent-particle optics (6 atoms, 240 k-points, 1 k-point for the optics, 17 empty bands, spin-polarised): 28 s on 16 vCPUs (Intel Xeon).", "Together these used 20 vCPU-minutes."]}}